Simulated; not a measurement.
{"formula": "MgZrAu2Zn2", "space_group": "P-3m1", "property": "orbital make-up of the electronic states", "method": {"name": "r²SCAN, with Löwdin's projections of the states", "program": "our DFT code", "known_error": "In our tests on 61 crystals, our DFT code and VASP agreed within 0.05 eV on a centre and 1 point on a share nine times in ten, but another choice of orbitals often changes a share by 10 to 60% of itself, and typically moves a centre by 0.1 eV, or by 0.3 for an early metal's d and 0.7 for a metal's p."}, "notes": ["Our DFT code projects the states on free atoms' orbitals, made orthogonal by Löwdin's method, and our own script averages over energy, so counts and shares are approximate.", "A shell's centre is the mean energy of the middle 80% of its filled states, over all its element's atoms, and its marks are the means around their 10% and 90% points. Its count includes its share of the bonds, so a formally empty shell has one too.", "In our tests against measurement (in arXiv:1505.05245 and arXiv:2007.11150), r²SCAN put the d states of Zn and Cd 1.6 to 3.2 eV too high.", "Energies are from the Fermi level, and states are counted down to −12 eV, or −17 for Zr 4d and Zn 3d. A shell may have gaps between its marks, so its centre is a mean and needn't be a level. Weight in a distant band can pull a mark far out, and the centre too.", "Densities of states are of both spins, and are converged to about 5%, except beside narrow peaks and in dips. Those at the Fermi level are averaged over about 0.1 eV, so beside a steep edge they take in its tail.", "The rest of the states lies in shells that aren't named, such as most elements' outer s, or in no orbital, as between the atoms. Most metals' empty p shells aren't projected on, so their neighbours' counts and shares take in part of that weight.", "These states are calculated without spin–orbit coupling, which would split Au 5d."], "values": {"filled_shells": {"Zr 4d": {"electrons_per_atom": 3.5, "centre_eV": -2.15, "lower_mark_eV": -6.1, "upper_mark_eV": -0.2}, "Au 5d": {"electrons_per_atom": 9.7, "centre_eV": -5.08, "lower_mark_eV": -6.5, "upper_mark_eV": -4.1}, "Zn 3d": {"electrons_per_atom": 10.0, "centre_eV": -7.47, "lower_mark_eV": -7.7, "upper_mark_eV": -6.5}}, "states_at_the_fermi_level_per_eV_per_atom": 0.5, "mean_states_per_eV_per_atom_in_ranges_from_the_fermi_level": {"−1.5 to 0 eV": 0.46, "−0.3 to 0 eV": 0.54, "0 to 0.3 eV": 0.42, "0 to 1.5 eV": 0.37}, "shares_at_the_fermi_level_percent": {"Zr 4d": 56, "Au 5d": 7, "Zn 3d": 1, "the rest": 36}, "states_at_the_fermi_level_per_eV_per_atom_of_its_element": {"Zr 4d": 1.69, "Au 5d": 0.11, "Zn 3d": 0.01}}, "structure": {"cell": {"a": 4.446, "c": 6.163}, "sites": [["Mg", "1a", 0, 0, 0], ["Zr", "1b", 0, 0, 0.5], ["Au", "2d", "1/3", "2/3", 0.256], ["Zn", "2d", "1/3", "2/3", 0.7568]], "relaxed_in": "r²SCAN", "starting_structure": "a calculated one from the Alexandria database"}, "ground_state": {"method": "r²SCAN", "program": "our DFT code", "energy_above_hull_meV_per_atom": 20, "magnetic_order": "none"}, "notes_on_the_results": {"notes": ["Within 1.5 eV of the Fermi level the density of states, per eV and atom and averaged over about 0.1 eV, is highest (0.60) at −0.35 eV. It stays above half of that from −1.88 to +1.08 eV, which reaches beyond those 1.5 eV. Within 1.5 eV of the Fermi level it is lowest (0.30) at +1.10 eV."]}, "run_times": {"this_property": ["Our DFT code, r²SCAN single point with density of states (6 atoms, 486 k-points, 3,179-point k-mesh for the density of states): 12 s on 16 vCPUs (AMD EPYC)."]}}